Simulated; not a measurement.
{"formula": "Sc4As2TeSe", "space_group": "P2/m", "property": "optical response and colour of a metal", "method": {"name": "r²SCAN", "program": "dft", "known_error": "In our tests on 21 metals, its reflectance near 633 nm missed the measured one by 4 percentage points in the median, but by 19 to 28 in copper, TiN and AuAl₂, and in an earlier test by 38 in VN."}, "notes": ["The spectrum is that of independent particles, without local fields or spin–orbit coupling. The free electrons' damping isn't calculated, but taken as 0.1 eV. The transitions between bands are smeared by 0.1 eV, and their lifetimes, which would smooth peaks and dips, are left out.", "A reflectance is a flat surface's at normal incidence, and the colour is that of its mirror reflection in daylight. They and ε are means over polarisations. The film is free-standing and has that mean ε, and the sunlight is AM1.5G. The sphere is far smaller than the wavelength, and a value for a range is a mean over photon energy.", "The lowest plasmon is taken as the first energy at which ε₁ rises through zero with an ε₂ under 2, or under 5 if that zero is sharp. The strongest peak of energy loss can lie far higher. Over 8 eV ε₁ often grazes zero, so the plasmon can be many eV wide, and another zero could have counted. Its energy hasn't been tested against measurement."], "values": {"unscreened_plasma_energy_of_free_electrons_eV": 3.82, "least_unscreened_plasma_energy_over_polarisations_eV": 3.05, "polarisation_of_plasmon_and_onset": "in the direction in which the crystal conducts best", "lowest_plasmon_eV": 17.44, "interband_onset_eV": null, "reflectance_percent": {"450 nm": 33, "550 nm": 31, "633 nm": 29, "650 nm": 29}, "permittivity_at_633_nm": {"ε1": 6.4, "ε2": 6.7}, "interband_ε2": {"0.5 eV": 6.5, "0.75 eV": 2.5, "1 eV": 6.8, "1.25 eV": 5.8, "1.5 eV": 5.5, "2 eV": 6.5, "3 eV": 7.9, "5 eV": 9.7}, "colour_CIELAB": {"L*": 62, "a*": -1, "b*": -3, "C*": 3}, "sunlight_absorbed_by_an_opaque_piece_percent": 61, "daylight_through_a_10_nm_film_percent": 49, "width_of_hyperbolic_range_eV": 0.2, "absorption_of_a_small_sphere_in_water_um2_per_um3": {"400 to 700 nm": 12, "700 to 1350 nm": 13}, "mean_interband_ε2_from_800_to_2500_nm": 5.0}, "structure": {"cell": {"a": 6.807, "b": 3.925, "c": 6.899, "beta": 109.13}, "sites": [["Sc", "2m", 0.268, 0, 0.7793], ["Sc", "2n", 0.2502, 0.5, 0.2273], ["As", "1a", 0, 0, 0], ["As", "1e", 0.5, 0.5, 0], ["Te", "1f", 0, 0.5, 0.5], ["Se", "1g", 0.5, 0, 0.5]], "relaxed_in": "r²SCAN", "starting_structure": "a calculated one from the Alexandria database"}, "ground_state": {"method": "r²SCAN", "program": "dft", "energy_above_hull_meV_per_atom": 40, "magnetic_order": "none"}, "notes_on_the_results": {"notes": ["The free electrons' plasma energy is 3.82 eV (4.2 along b, 4.1 along a and 3.1 perpendicular to the ab plane). The plasmon is given for light polarised in the direction in which the crystal conducts best. That polarisation's ε₁ first rises through zero at 1.31 eV, but with an ε₂ of 3.5 that is too damped to count as a plasmon. With such a loss a zero counts only if its width is under a fifth of its energy, and this one's width is 0.29 eV, which depends on the assumed damping. The lowest zero that is sharp, or has little loss, is the plasmon at 17.44 eV.", "Up to 8 eV, the mean ε₂ of the transitions between bands has local peaks of 7.9 at 1.1 eV and 11 at 4.7 eV. For light polarised in the direction in which the crystal conducts best, the ε₂ of the transitions between bands is already over 1 at 0.3 eV, the lowest energy that is looked at, so no onset is given. A clear window, in which it stays under 1 just above the plasmon, is looked for only where the plasmon lies under 5 eV.", "At 633 nm, depending on the polarisation, the reflectance runs from 27 to 32%, a contrast of 5 points.", "Between 0.5 and 5 eV, a small sphere of it in water absorbs with its most prominent peak at 1.20 eV, where its cross-section for each volume is 22 μm² per μm³ and ε is −2.7 + 4.0i for the polarisation that absorbs most. By 5 eV that cross-section has risen further, to 46. The sphere's plasmon needs ε₁ near −3.5 and a small ε₂.", "From 0.79 eV to 0.99 eV the crystal is hyperbolic: ε₁ is negative for one polarisation and positive for another, and in both larger in size than ε₂. The loss matters least at 0.88 eV, where ε is −14 + 4.5i along b and 11 + 4.9i perpendicular to the ab plane. Its lower end is set by the positive ε₁, and just beyond it ε is 2.9 + 3.3i perpendicular to the ab plane. Its upper end is set by the positive ε₁, and just beyond it ε is 14 + 15i perpendicular to the ab plane."]}, "run_times": {"this_property": ["r²SCAN single point with independent-particle optics (8 atoms, 336 k-points, 168-point k-mesh for the optics, 124 bands, k·p interpolation between the k-points): 1.7 min on 4 vCPUs (AMD EPYC)."]}}